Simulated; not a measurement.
{"formula": "NiPt3O6", "space_group": "Cmmm", "property": "magnetic ground state among collinear orders", "method": {"name": "r²SCAN+U (U = 2.4 eV on Ni)", "program": "dft", "known_error": "On oxides and halides with a U in our tests, it told rightly whether a magnet has a net moment or is an antiferromagnet in 158 of 184, missed measured ordered moments by 0.3 μB on average, and gave an order to 10 of 11 that really have none. Its competing phases and elements may have used one too. Put on one zero, their energies agreed within 0.13 meV per atom in nine of ten, but about one magnetic run in fifty ended in another state."}, "notes": ["The moments are spins alone, and a site's is that within a sphere whose radius is about 0.4 of its atom's shortest bond.", "The values with spin–orbit coupling rest on a further run, with no atom moved and the spins started along c. All the others leave it out.", "In our tests on oxides of divalent Mn or Ni, the gap in r²SCAN with a U was mostly too narrow, by up to 1.8 eV."], "caution": "Some of these results are doubtful; see the notes after them.", "structure": {"cell": {"a": 7.145, "b": 9.889, "c": 3.159}, "sites": [["Ni", "2a", 0, 0, 0], ["Pt", "2b", 0.5, 0, 0], ["Pt", "4f", 0.25, 0.25, 0.5], ["O", "4j", 0, 0.147, 0.5], ["O", "8p", 0.2104, 0.3727, 0]], "relaxed_in": "r²SCAN+U (U = 2.4 eV on Ni)", "starting_structure": "a calculated one from the Materials Project"}, "values": {"magnetic_order": "antiferromagnetic", "kind_of_order_is_decided_in_this_method": true, "net_moment_μB_per_formula_unit": 0.0, "site_moments_μB": {"Ni": [1.73, -1.73]}, "with_spin_orbit": {"sizes_of_spin_moments_μB": {"Ni": 1.73}}, "without_it_on_the_same_k_points": {"sizes_of_spin_moments_μB": {"Ni": 1.73}}, "list_of_orders": [{"order": "the ground state's order (spins opposed in all of the Ni–Ni pairs at 3.16 Å and all at 6.10 Å)", "energy_meV_per_magnetic_atom": -4.1}, {"order": "spins opposed in half of the Ni–Ni pairs at 3.16 Å and all at 6.10 Å", "energy_meV_per_magnetic_atom": -2.9}, {"order": "spins opposed in all of the Ni–Ni pairs at 3.16 Å and half at 6.10 Å", "energy_meV_per_magnetic_atom": -2.5}, {"order": "spins opposed in all of the Ni–Ni pairs at 3.16 Å and none at 6.10 Å", "energy_meV_per_magnetic_atom": -1.4}, {"order": "parallel spins", "energy_meV_per_magnetic_atom": 0}]}, "ground_state": {"method": "r²SCAN+U", "program": "dft", "energy_above_hull_meV_per_atom": 0}, "notes_on_the_results": {"notes": ["By their coarse meshes of k-points, the list's energies can be several meV off.", "Spins are opposed in all of the Ni–Ni pairs at 3.16 Å.", "This is the lowest state found from nine collinear starts. The list's distances and energies, per Ni, are from rougher runs with fewer k-points, on the structure relaxed from parallel spins. With the full k-points, and relaxed only where that promised a gain, this state lies 4.0 meV per Ni below parallel spins. Relaxing this order promised next to no gain, so its structure is the one to which the parallel start relaxed. The list leaves out further states, from −1.1 up."]}}